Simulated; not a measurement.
{"formula": "Bi2FeGaO6", "space_group": "Cm", "property": "electric field gradients and quadrupole couplings", "method": {"name": "r²SCAN+U (U = 2.5 eV on Fe)", "program": "dft", "known_error": "In our tests on 74 crystals, none a known magnet or with a U, 83 quadrupole couplings lay typically 10% from the measured ones, but small ones can be far off, and in four salts with nearly degenerate d orbitals Fe's Mössbauer splittings were mostly 1.6 to 3 times too large."}, "notes": ["The gradients are for atoms at rest. Vzz is the tensor's principal value of largest size. A coupling is the size of eQVzz/h, for the isotope's tabulated quadrupole moment Q (Stone, IAEA, INDC(NDS)-0833, 2021, and for Bi arXiv:2503.19488). A site's number counts its element's sites in the structure's order. The gradients are calculated with harder PAW data than usual, which can change the gradients at elements other than Bi by about a tenth.", "Spin–orbit coupling is left out, which can move the gradients at and beside Bi. In our tests it moved some heavy elements' by next to nothing, and Bi's in Bi₂Se₃ by over half.", "The gradients are those of the magnetic state, whose order, uneven filling of the orbitals or slight distortion can give a site a gradient or an asymmetry that the structure's symmetry forbids. Where it makes a site's atoms differ, the largest is given. An NQR line leaves out the hyperfine field of that order, which would split it.", "The remaining notes are on the crystal's structure and ground state.", "In our tests on oxides, the gap in r²SCAN with a U missed measured ones by 0.5 eV on average, and was about as often too wide as too narrow.", "With spin–orbit coupling a gap in r²SCAN+U is usually too narrow, so it needn't be nearer the real one than the gap without.", "r²SCAN+U can choose the wrong magnetic order, or give one to a crystal that really has none."], "caution": "Some of these results are doubtful; see the notes after them.", "structure": {"cell": {"a": 9.554, "b": 7.333, "c": 3.809, "beta": 93.58}, "sites": [["Bi", "4b", 0, 0.2497, 0], ["Fe", "2a", 0.285, 0, 0.4309], ["Ga", "2a", 0.7839, 0, 0.4304], ["O", "2a", 0.092, 0, 0.3791], ["O", "2a", 0.3503, 0, 0.9337], ["O", "2a", 0.5923, 0, 0.3797], ["O", "2a", 0.8481, 0, 0.93], ["O", "4b", 0.3571, 0.2542, 0.4254]], "relaxed_in": "r²SCAN+U (U = 2.5 eV on Fe)", "starting_structure": "a calculated one from the Alexandria database"}, "values": {"sites": {"Bi": {"Vzz_1e21_V_per_m2": -36.8, "asymmetry": 0.38, "Vzz_axis": "at 13° to its shortest bond (to O)", "isotope": "209Bi", "quadrupole_coupling_size_MHz": 376, "highest_NQR_line_MHz": 61.9}, "Fe": {"Vzz_1e21_V_per_m2": -3.09, "asymmetry": 0.01}, "Ga": {"Vzz_1e21_V_per_m2": -3.74, "asymmetry": 0.92, "isotope": "69Ga", "quadrupole_coupling_size_MHz": 15.5, "highest_NQR_line_MHz": 8.76}, "O1": {"Vzz_1e21_V_per_m2": -1.91, "asymmetry": 0.37, "isotope": "17O", "quadrupole_coupling_size_MHz": 1.19, "highest_NQR_line_MHz": 0.347}, "O2": {"Vzz_1e21_V_per_m2": 1.07, "asymmetry": 0.06, "isotope": "17O", "quadrupole_coupling_size_MHz": 0.664, "highest_NQR_line_MHz": 0.199}, "O3": {"Vzz_1e21_V_per_m2": 4.06, "asymmetry": 0.85, "isotope": "17O", "quadrupole_coupling_size_MHz": 2.51, "highest_NQR_line_MHz": 0.681}, "O4": {"Vzz_1e21_V_per_m2": 2.35, "asymmetry": 0.37, "isotope": "17O", "quadrupole_coupling_size_MHz": 1.45, "highest_NQR_line_MHz": 0.425}, "O5": {"Vzz_1e21_V_per_m2": -4.11, "asymmetry": 0.49, "isotope": "17O", "quadrupole_coupling_size_MHz": 2.54, "highest_NQR_line_MHz": 0.732}}}, "ground_state": {"method": "r²SCAN+U", "program": "dft", "energy_above_hull_meV_per_atom": 21, "magnetic_order": "antiferromagnetic"}, "notes_on_the_results": {"notes": ["By Löwdin's projections, Bi's p orbital along the axis of Vzz holds 0.61 electrons, and the two across it 0.52 each on average. These counts move charge from anions to cations, so they compare only between sites with like neighbours, and to about 0.03 electron. In our tests an imbalance of under 0.2 electron followed the gradient poorly.", "Where the asymmetry is near 1, Vzz's sign and axis say little."]}, "run_times": {"this_property": ["r²SCAN+U single point with electric field gradients (20 atoms, 144 k-points, spin-polarised, 800 eV cutoff): 66 s on 16 vCPUs (AMD EPYC).", "r²SCAN+U single point (20 atoms, 144 k-points, spin-polarised): 35 s on 16 vCPUs (AMD EPYC).", "Together these used 27 vCPU-minutes."]}}